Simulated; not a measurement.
{"formula": "Nb2Mn3Sn", "space_group": "P6_3/mmc", "property": "relaxed structure and formation energy", "method": {"name": "r²SCAN", "program": "dft", "known_error": "On magnetic metals in our tests, it missed measured formation enthalpies by 0.08 eV per atom and volumes by 2% on average. Its competing phases and elements may have used any of our builds. Put on one zero, their energies agreed within 0.13 meV per atom in nine of ten, but about one magnetic run in fifty ended in another state."}, "notes": ["A learned potential took the relaxation's first steps, and DFT finished it. No distortion of lower symmetry was looked for, except any that an order of spins or orbitals brings, so the crystal may be unstable against one.", "The values with spin–orbit coupling rest on a further run, with no atom moved and the spins started along c. All the others leave it out.", "The hull is built from a list of measured and predicted phases of these elements, in the same method. Most of those were relaxed by a learned potential and then loosely by DFT, which in a few left the potential's cell as it was.", "In our tests the cohesive energies of 22 transition metals missed by 0.4 eV per atom on average, and a compound carries its elements' errors in proportion.", "The states at the Fermi level are averaged over about 0.1 eV.", "Our list of phases has no other structure of this formula, so none was compared.", "r²SCAN puts grey tin, the reference for Sn, about 0.1 eV per atom too far below white tin, the metal (against the real difference in Mehl et al., arXiv:2010.07168). So a metal's formation energy can be about 0.1 eV too high for each Sn atom, as our fit to measured intermetallics also finds, with a wide scatter. That changes its energy above the hull only where elemental Sn is a competing phase.", "r²SCAN can give a metal moments that are too large, or that the real one lacks, and can choose the wrong order.", "r²SCAN's large moments on Mn made several metals' volumes over 5% too large in our tests."], "caution": "Some of these results are doubtful; see the notes after them.", "values": {"formation_energy_eV_per_atom": -0.079, "energy_above_hull_meV_per_atom": 38, "cohesive_energy_eV_per_atom": 4.38, "band_gap_eV": 0.0, "states_at_fermi_level_per_eV_per_atom": 0.69, "unenhanced_sommerfeld_coefficient_mJ_per_K2_per_mol_of_atoms": 1.62, "density_g_per_cm3": 8.01, "volume_Å3_per_atom": 16.22, "magnetic_order": "antiferromagnetic", "kind_of_order_is_decided_in_this_method": true, "net_moment_μB_per_formula_unit": 0.0, "formation_energy_with_spin_orbit_eV_per_atom": -0.081, "band_gap_with_spin_orbit_eV": 0.0, "states_at_fermi_level_with_spin_orbit_per_eV_per_atom": 0.68, "dimensions_of_bonding": 3, "is_polar": false, "nearest_neighbours_Å": {"Mn–Mn": 2.41, "Mn–Sn": 2.65, "Nb–Sn": 3.01}, "neighbours": {"Nb": "3 Sn at 3.01 Å, 9 Mn (6 at 3.02 and 3 at 3.03 Å) and 4 Nb (3 at 3.16 and 1 at 3.17 Å)", "Mn": "4 Mn (2 at 2.41 and 2 at 2.71 Å), 2 Sn at 2.65 Å and 6 Nb (4 at 3.02 and 2 at 3.03 Å) [icosahedron]", "Sn": "6 Mn at 2.65 Å and 6 Nb at 3.01 Å [icosahedron]"}, "lowest_mixture_of_other_formulas": [{"formula": "Nb3Sn", "space_group": "Pm-3n", "share_of_atoms": 0.333, "formation_energy_eV_per_atom": -0.226, "structure_is_from": "the Materials Project"}, {"formula": "Mn2NbSn", "space_group": "Cmcm", "share_of_atoms": 0.333, "formation_energy_eV_per_atom": -0.125, "structure_is_from": "our own calculations"}, {"formula": "Mn", "share_of_atoms": 0.333}], "energy_above_that_mixture_meV_per_atom": 38}, "structure": {"cell": {"a": 5.128, "c": 8.55}, "sites": [["Nb", "4f", "1/3", "2/3", 0.0646], ["Mn", "6h", 0.8236, 0.6472, 0.25], ["Sn", "2a", 0, 0, 0]], "relaxed_in": "r²SCAN", "before_relaxation": {"source": "a guess, made by putting other elements into a structure that a learned potential had relaxed, and scaling its cell", "space_group": "P6_3/mmc", "cell": {"a": 5.067, "c": 8.37}, "sites": [["Nb", "4f", "1/3", "2/3", 0.0643], ["Mn", "6h", 0.828, 0.656, 0.25], ["Sn", "2a", 0, 0, 0]]}}, "notes_on_the_results": {"notes": ["The formation energy is relative to bcc Nb, antiferromagnetic δ-Mn (lower in r²SCAN than its usual form) and grey Sn.", "In its magnetic order, a distortion strains the crystal by up to 0.7% and shifts atoms by up to 0.08 Å, which is averaged out in the structure that is given."]}, "run_times": {"relaxation_and_ground_state": ["The learned potential PET-OMat, first guess at the structure, which DFT may not use (12 atoms): 11 s on 4 vCPUs (AMD EPYC).", "r²SCAN single point, 4 runs (12 atoms, spin-polarised): from 35 s (75 k-points) to 6.4 min (320 k-points, light settings) on 4 vCPUs (Intel Xeon), summing to 9.3 min.", "r²SCAN relaxation, 5 runs (spin-polarised): from 16 s (12 atoms, 320 k-points, 6 steps) to 66 s (24 atoms, 108 k-points, 8 steps) on 16 vCPUs, summing to 3.1 min.", "r²SCAN single point, 7 runs (12 atoms): from 14 s (320 k-points, light settings) to 80 s (320 k-points, spin-polarised, light settings) on 4 vCPUs (Intel Xeon), summing to 4.7 min.", "r²SCAN single point, 27 runs (spin-polarised): from 10 s (24 atoms, 160 k-points, light settings) to 1.9 min (24 atoms, 224 k-points) on 16 vCPUs, summing to 13 min.", "r²SCAN single point with band energies (24 atoms, 224 k-points, bands at 198 k-points, spin-polarised): 2.1 min on 16 vCPUs (Intel Xeon).", "r²SCAN single point with density of states (24 atoms, 54 k-points, 432-point k-mesh for the density of states, spin-polarised): 73 s on 16 vCPUs (Intel Xeon).", "r²SCAN+SOC single point with density of states (24 atoms, 54 k-points, 432-point k-mesh for the density of states): 4.0 min on 16 vCPUs (Intel Xeon).", "Together these used 7.1 vCPU-hours."]}}